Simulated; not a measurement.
{"formula": "GaVF3", "space_group": "Pm-3m", "property": "lattice thermal conductivity", "of": {"temperature_K": 300}, "method": {"name": "harmonic phonons by finite displacements in r²SCAN+U", "program": "Our DFT code for the forces and phonopy 4.13 for the interpolation, with our own scripts for the force constants and sums", "known_error": "In our tests of r²SCAN, 11 of 136 crystals with a measured structure had an imaginary mode, and in 7 crystals whose lowest mode was at 20i to 73i cm⁻¹, VASP's lay within 9 cm⁻¹ of it."}, "notes": ["The remaining notes are on the crystal's structure and ground state.", "In our tests on five chlorides and bromides, the gap in r²SCAN with a U was up to 1.5 eV too narrow. We have tested no fluoride, whose gap may be several eV too narrow.", "r²SCAN+U can choose the wrong magnetic order, or give one to a crystal that really has none."], "caution": "Some of these results are doubtful; see the notes after them.", "values": {"conductivity_W_per_m_K": null}, "structure": {"cell": {"a": 4.129}, "sites": [["Ga", "1a", 0, 0, 0], ["V", "1b", 0.5, 0.5, 0.5], ["F", "3c", 0, 0.5, 0.5]], "relaxed_in": "r²SCAN+U (U = 1 eV on V)", "starting_structure": "a calculated one from the Alexandria database"}, "ground_state": {"method": "r²SCAN+U", "program": "our DFT code", "energy_above_hull_meV_per_atom": 194, "magnetic_order": "antiferromagnetic"}, "notes_on_the_results": {"notes": ["No conductivity was calculated, since the Boltzmann equation needs every phonon to be real.", "There are imaginary modes at 5 of the 5 wavevectors that were calculated. The lowest calculated mode is 82i cm⁻¹ at M. It has 100% of its kinetic energy on F. F moves furthest. So the crystal would distort at 0 K, unless zero-point motion prevents it. Heat can make such a structure stable, which harmonic phonons can't show."]}, "run_times": {"this_property": ["Our DFT code, r²SCAN+U single point (10 atoms, 8×8×8 k-mesh, spin-polarised): 15 s on 4 vCPUs (Intel Xeon).", "Our DFT code, r²SCAN+U single point, 11 runs (spin-polarised): from 26 s (10 atoms, 8×8×8 k-mesh) to 2.1 min (20 atoms, 256 k-points) on 16 vCPUs (Intel Xeon), summing to 13 min.", "Our DFT code, PBEsol+U single point (10 atoms, 4×4×4 k-mesh, spin-polarised): 9 s on 4 vCPUs (Intel Xeon).", "Our DFT code, PBEsol+U relaxation, 2 runs (10 atoms, spin-polarised): 14 s (5×5×5 k-mesh, 5 steps) and 14 s (7×7×7 k-mesh, 2 steps) on 4 vCPUs (Intel Xeon).", "Our DFT code, PBEsol+U single point with band energies, 3 runs (10 atoms, 7×7×7 k-mesh, spin-polarised): from 13 s (bands at 12 k-points) to 19 s (bands at 48 k-points) on 4 vCPUs (Intel Xeon), summing to 50 s.", "Our DFT code, PBEsol+U DFPT permittivity and Born charges with their ground state (10 atoms, 6×6×6 k-mesh, further k-points of its own for the field's response, spin-polarised): 8 s on 16 vCPUs (AMD EPYC).", "phonopy, phonon spectrum and thermal properties from given force constants (5 atoms): 2 s on 4 vCPUs (AMD EPYC).", "phonopy, phonon density of states from given force constants (5 atoms): 2 s on 4 vCPUs (AMD EPYC).", "Together these used 3.6 vCPU-hours."]}}